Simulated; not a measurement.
{"formula": "Pt3AlO8", "space_group": "R-3m", "property": "magnetic ground state among collinear orders", "method": {"name": "r²SCAN+rVV10", "program": "dft", "known_error": "On oxides and halides that come out as metals without a U in our tests, it told rightly whether a magnet has a net moment or is an antiferromagnet in 25 of 44, and gave moments to 32 of 38 that have no magnetic order. Its competing phases and elements may have used any of our builds. Put on one zero, their energies agreed within 0.13 meV per atom in nine of ten, but about one magnetic run in fifty ended in another state."}, "notes": ["The moments are spins alone, and a site's is that within a sphere whose radius is about 0.4 of its atom's shortest bond.", "A label such as O1 counts that element's sites, in the structure's order.", "The values with spin–orbit coupling rest on a further run, with no atom moved and the spins started along c. All the others leave it out.", "Without a U, r²SCAN+rVV10 can turn an insulating oxide or halide with moments into a metal.", "r²SCAN+rVV10 can give a metal moments that are too large, or that the real one lacks, and can choose the wrong order."], "caution": "Some of these results are doubtful; see the notes after them.", "structure": {"cell": {"a": 6.08, "c": 12.816}, "sites": [["Pt", "9d", 0.5, 0, 0.5], ["Al", "3b", 0, 0, 0.5], ["O", "6c", 0, 0, 0.242], ["O", "18h", 0.1619, 0.8381, 0.5723]], "relaxed_in": "r²SCAN+rVV10", "starting_structure": "a calculated one from the Alexandria database"}, "values": {"magnetic_order": "ferromagnetic", "kind_of_order_is_decided_in_this_method": false, "net_moment_μB_per_formula_unit": 1.0, "magnetisation_T": 0.085, "site_moments_μB": {"Pt": 0.12, "O1": 0.03, "O2": 0.07}, "spin_polarisation_at_fermi_level_percent": -88, "whole_band_gap_of_the_insulating_spin_eV": 2.33, "with_spin_orbit": {"net_spin_moment_μB_per_formula_unit": 0.81}, "without_it_on_the_same_k_points": {"net_spin_moment_μB_per_formula_unit": 1.0}, "list_of_orders": [{"order": "parallel spins", "energy_meV_per_magnetic_atom": 0}, {"order": "no moments", "energy_meV_per_magnetic_atom": 14.3}]}, "ground_state": {"method": "r²SCAN+rVV10", "program": "dft", "energy_above_hull_meV_per_atom": 162}, "notes_on_the_results": {"notes": ["By their coarse meshes of k-points, the list's energies can be several meV off.", "The polarisation is averaged over about 0.1 eV, and is negative since it favours the minority spin.", "The magnetic order is undecided, since a rougher run with opposed spins, which are slight within the atomic spheres, ended near or below parallel spins and wasn't followed up. The values are for the lowest of the other states.", "No state is clearly lower than this one, of those found from seven collinear starts. The list's distances and energies, per Pt, are from rougher runs with fewer k-points, on the structure relaxed from parallel spins. With the two compared states relaxed and with the full k-points, the best other state lies 13.7 meV per Pt higher. One rougher run, whose opposed spins are slight within the atomic spheres, ended 1.5 meV per Pt above parallel spins, and isn't counted among the other states. So parallel spins may lead by less or not at all.", "The ground state's Fermi level lies about 0.2 eV below a gap of about 2.0 eV, with 1 hole between them for every 12 atoms. It is a half-metal, with its gap in the majority spin. The polarisation's average reaches an edge of that gap, so the polarisation isn't a half-metal's 100% in the other spin, and the crystal may only be near one.", "Spin–orbit coupling takes the ground state's density of states at the Fermi level from 0.32 to 0.41 per eV per atom."]}}